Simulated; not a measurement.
{"formula": "Fe6Ge2P", "space_group": "P-62m", "property": "Bader charges", "method": {"name": "r²SCAN, with Bader's analysis of the density", "program": "our DFT code", "known_error": "In our tests on over 100 crystals, our DFT code's and VASP's mean charges of an element differed by 0.01 e in the median, and by about 0.3 e at most, in perchlorates, where our DFT code's match a calculation with all the electrons."}, "notes": ["Sites are numbered by element in the order of the structure's list, and are given only where an element's atoms differ by 0.05 e or more.", "A Bader charge is not an oxidation state: in a salt it's usually smaller, and in an alloy it also counts how the atoms share the space.", "Our own script averages the atoms' charges, and gives any maximum of the density on a bond between two like atoms of a non-metal or metalloid to those atoms.", "Electrons between the atoms, as in an electride, count as an atom's unless the density has a maximum there.", "The remaining notes are on the crystal's structure and ground state.", "r²SCAN puts the magnetic metals Cr, Fe and Co too low in energy beside many of their compounds, so one that has been made can seem unstable, most of all where that element is among its competing phases.", "r²SCAN can give a metal moments that are too large, or that the real one lacks, and can choose the wrong order."], "structure": {"cell": {"a": 6.357, "c": 3.08}, "sites": [["Fe", "3f", 0.2516, 0, 0], ["Fe", "3g", 0.6124, 0, 0.5], ["Ge", "2c", "1/3", "2/3", 0], ["P", "1b", 0, 0, 0.5]], "relaxed_in": "r²SCAN", "starting_structure": "a guess, made by putting other elements into another crystal's structure, and relaxing or resizing it with learned potentials"}, "values": {"mean_charges_e": {"Fe": 0.3, "Ge": -0.46, "P": -0.87}, "charges_of_unlike_sites_e": {"Fe1": 0.2, "Fe2": 0.4}, "mean_basin_volumes_Å3": {"Fe": 10.8, "Ge": 14.8, "P": 13.0}}, "ground_state": {"method": "r²SCAN", "program": "our DFT code", "energy_above_hull_meV_per_atom": 48, "magnetic_order": "ferromagnetic"}, "run_times": {"this_property": ["Our DFT code, r²SCAN single point with Bader charges (9 atoms, 1,024 k-points, spin-polarised): 2.5 min on 4 vCPUs (AMD EPYC)."]}}